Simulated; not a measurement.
{"material": "amorphous Ga₀.₉In₀.₁O₁.₅ on Si", "family": "amorphous insulators on silicon, germanium and other cubic channels", "design": {"channel": "Si", "host": "Ga", "guest": "In", "share": 0.1, "nitrogen": 0}, "what": "one periodic stack of amorphous Ga₀.₉In₀.₁O₁.₅ and Si(001), with two interfaces", "formula": "Ga49In5O97Si88", "method": "A stack is periodic, with two abrupt interfaces on Si(001), and has no native oxide, interlayer, hydrogen or fixed charge. The insulator has just enough extra anions to take the electrons of the faces' cut bonds. The insulator was melted and quenched between the faces by the learned potential PET-MAD, with every mass set to 25 u, under restraints that keep the channel whole, its back bonds free of anions, the anions apart and the film unpolarised. Then r²SCAN relaxed it for up to about eight steps at one k-point, with the channel's inner planes held, and lined up the two sides by the potentials at their atoms. The insulator's edges are medians over 6 cells of the glass alone, which PET-MAD quenched and r²SCAN relaxed. They are from PBE0 with 1/ε∞ of exact exchange, in one snapshot of PET-MAD's zero-point and 300 K vibrations. The channel's edges are HSE06's at r²SCAN's lattice, with the valence edge raised as spin–orbit coupling raises r²SCAN's. The code is our DFT code, but for the channel's lattice and spin–orbit shift and the glass's ε∞, which are VASP's.", "check_against_measurements": {"summary": "This method failed its check, against internal photoemission from one group on 12 channels and photoemission from seven groups on silicon. Between channels, a change in the insulator's conduction edge over the channel's valence edge was 0.68 eV off (root mean square), where 0.5 was allowed and predicting no change gives 0.70. A change of insulator was 0.69 eV off for electrons, against 0.64, and 0.87 for holes, against 0.92. Without silica, both were about twice as far off as predicting no change. Against internal photoemission, the conduction edges of insulators other than silica lay 0.5 eV too low on silicon, on average, and 0.5 eV too high on germanium. Barriers for holes were 0.7 eV too high on average, and Al₂O₃'s and HfO₂'s on silicon 0.9 to 2.3 eV too high. Nine of the alloy channels weren't compared, SiGe among them. The channel's gap, which the barrier for electrons subtracts, is unchecked, as are the density, the permittivity and the bonds.", "properties": {}}, "caveats": ["The potential feels no long-range field, and it sets where the ions near the interface end up, and so the interface's dipole. Melting eight pairs again in r²SCAN moved their mean barriers by up to 0.7 eV, and the standard errors leave that out.", "A stack has a gap if r²SCAN gives it over 0.3 eV at its one k-point. The others are averaged in, and the mean is unsound if they are the majority.", "By our own rule, a cell is partly crystallised if its cations' strongest Bragg peak is over half a perfect crystal's. Glassy ones have 0.15 to 0.4 of it, and some lie between.", "The hybrid's gaps of these glasses can miss those of real films by about 2 eV either way. Silica's is 9.9 eV against a measured 8.9 (Afanas'ev and Stesmans, 2000)."], "this_stack": {"electron_barrier_ev": null, "hole_barrier_ev": null, "r2scan_gap_at_one_k_point_ev": 0.144}, "mean_of_all_stacks": {"electron_barrier_ev": null, "hole_barrier_ev": null, "percent_with_a_gap": 10.0}, "partly_crystallised": false, "strongest_bragg_peak_of_the_cations": 0.261, "mean_atom_of_the_channel_faces": {"bonds_to_insulator_anions": 2.062, "bonds_to_insulator_cations": 0.0, "bonds_along_the_face": 0.0, "share_with_under_four_bonds": 0.0}, "largest_force_left_ev_angstrom": 0.065, "quench_ps": 13.8, "structure_from_learned_potential": {"lattice_angstrom": [[10.88, 0.0, 0.0], [0.0, 10.88, 0.0], [0.0, 0.0, 32.791]], "sites_fractional": [["Si", 0.9676, 0.9908, 0.4174], ["Si", 0.2771, 0.2844, 0.4129], ["Si", 0.0266, 0.5309, 0.4106], ["Si", 0.254, 0.6951, 0.4401], ["Si", 0.5086, 0.0318, 0.4179], ["Si", 0.7243, 0.2312, 0.4176], ["Si", 0.4914, 0.4813, 0.4141], ["Si", 0.7602, 0.7847, 0.421], ["Si", 0.1327, 0.3869, 0.3711], ["Si", 0.3737, 0.1327, 0.3731], ["Si", 0.1126, 0.8889, 0.3745], ["Si", 0.3734, 0.6352, 0.3791], ["Si", 0.628, 0.3739, 0.3727], ["Si", 0.868, 0.1284, 0.3735], ["Si", 0.6193, 0.884, 0.3772], ["Si", 0.8707, 0.639, 0.3765], ["Si", 0.0015, 0.2532, 0.3333], ["Si", 0.2491, 0.0013, 0.3334], ["Si", 0.0, 0.7546, 0.3329], ["Si", 0.2589, 0.5097, 0.3317], ["Si", 0.5027, 0.2507, 0.331], ["Si", 0.7465, 0.0009, 0.3322], ["Si", 0.4989, 0.7539, 0.3349], ["Si", 0.7542, 0.5044, 0.3335], ["Si", 0.125, 0.125, 0.2903], ["Si", 0.375, 0.375, 0.2903], ["Si", 0.125, 0.625, 0.2903], ["Si", 0.375, 0.875, 0.2903], ["Si", 0.625, 0.125, 0.2903], ["Si", 0.875, 0.375, 0.2903], ["Si", 0.625, 0.625, 0.2903], ["Si", 0.875, 0.875, 0.2903], ["Si", 0.0, 0.0, 0.2488], ["Si", 0.25, 0.25, 0.2488], ["Si", 0.0, 0.5, 0.2488], ["Si", 0.25, 0.75, 0.2488], ["Si", 0.5, 0.0, 0.2488], ["Si", 0.75, 0.25, 0.2488], ["Si", 0.5, 0.5, 0.2488], ["Si", 0.75, 0.75, 0.2488], ["Si", 0.125, 0.375, 0.2074], ["Si", 0.375, 0.125, 0.2074], ["Si", 0.125, 0.875, 0.2074], ["Si", 0.375, 0.625, 0.2074], ["Si", 0.625, 0.375, 0.2074], ["Si", 0.875, 0.125, 0.2074], ["Si", 0.625, 0.875, 0.2074], ["Si", 0.875, 0.625, 0.2074], ["Si", 0.0, 0.25, 0.1659], ["Si", 0.25, 0.0, 0.1659], ["Si", 0.0, 0.75, 0.1659], ["Si", 0.25, 0.5, 0.1659], ["Si", 0.5, 0.25, 0.1659], ["Si", 0.75, 0.0, 0.1659], ["Si", 0.5, 0.75, 0.1659], ["Si", 0.75, 0.5, 0.1659], ["Si", 0.125, 0.125, 0.1244], ["Si", 0.375, 0.375, 0.1244], ["Si", 0.125, 0.625, 0.1244], ["Si", 0.375, 0.875, 0.1244], ["Si", 0.625, 0.125, 0.1244], ["Si", 0.875, 0.375, 0.1244], ["Si", 0.625, 0.625, 0.1244], ["Si", 0.875, 0.875, 0.1244], ["Si", 0.0023, 0.9964, 0.0816], ["Si", 0.2585, 0.2431, 0.0817], ["Si", 0.0059, 0.4919, 0.0821], ["Si", 0.2518, 0.7513, 0.0829], ["Si", 0.5044, 0.9911, 0.0814], ["Si", 0.753, 0.2498, 0.0816], ["Si", 0.5036, 0.4929, 0.082], ["Si", 0.753, 0.7482, 0.0817], ["Si", 0.137, 0.3681, 0.0397], ["Si", 0.3773, 0.1091, 0.0389], ["Si", 0.1263, 0.8688, 0.039], ["Si", 0.3794, 0.6249, 0.0433], ["Si", 0.6256, 0.3667, 0.0376], ["Si", 0.8842, 0.1284, 0.0402], ["Si", 0.6314, 0.8706, 0.0369], ["Si", 0.878, 0.6166, 0.042], ["Si", 0.0326, 0.2281, 0.9963], ["Si", 0.2299, 0.0075, 0.9939], ["Si", 0.0226, 0.7159, 0.9997], ["Si", 0.2424, 0.5186, 0.0004], ["Si", 0.5254, 0.2067, 0.9975], ["Si", 0.7494, 0.017, 0.998], ["Si", 0.5213, 0.7169, 0.9975], ["Si", 0.7374, 0.5145, 0.9982], ["In", 0.1799, 0.8645, 0.6799], ["O", 0.5169, 0.9599, 0.7803], ["O", 0.0698, 0.107, 0.7494], ["Ga", 0.9068, 0.0531, 0.7616], ["Ga", 0.1957, 0.6934, 0.7726], ["O", 0.3849, 0.3814, 0.4262], ["Ga", 0.4062, 0.0657, 0.7504], ["Ga", 0.9567, 0.241, 0.5675], ["O", 0.5388, 0.2571, 0.5152], ["Ga", 0.2181, 0.277, 0.5954], ["O", 0.7934, 0.9798, 0.6161], ["Ga", 0.7088, 0.231, 0.5145], ["O", 0.9489, 0.6006, 0.8801], ["O", 0.9996, 0.9099, 0.6596], ["Ga", 0.9032, 0.8211, 0.6184], ["Ga", 0.6411, 0.8874, 0.7463], ["O", 0.868, 0.8861, 0.4329], ["O", 0.0077, 0.9747, 0.8056], ["Ga", 0.3528, 0.7043, 0.8385], ["O", 0.2947, 0.4251, 0.8171], ["O", 0.9984, 0.0808, 0.4548], ["O", 0.2163, 0.5967, 0.5571], ["O", 0.9402, 0.7197, 0.804], ["Ga", 0.6897, 0.3975, 0.8566], ["O", 0.1807, 0.6808, 0.8289], ["Ga", 0.1121, 0.2398, 0.7184], ["O", 0.3496, 0.2282, 0.6301], ["O", 0.1283, 0.1157, 0.9857], ["Ga", 0.1708, 0.7449, 0.5812], ["Ga", 0.9289, 0.7698, 0.7498], ["Ga", 0.0319, 0.5192, 0.7168], ["O", 0.6406, 0.1152, 0.9863], ["O", 0.9657, 0.4312, 0.4404], ["O", 0.9942, 0.289, 0.9542], ["Ga", 0.7396, 0.3411, 0.6293], ["Ga", 0.4921, 0.6513, 0.645], ["O", 0.603, 0.5676, 0.6753], ["O", 0.7685, 0.7738, 0.6534], ["In", 0.9326, 0.0912, 0.6549], ["O", 0.6904, 0.7485, 0.4634], ["O", 0.6178, 0.1298, 0.432], ["O", 0.9711, 0.7584, 0.9562], ["Ga", 0.1407, 0.081, 0.8004], ["In", 0.8823, 0.4255, 0.4939], ["Ga", 0.2621, 0.5823, 0.6551], ["Ga", 0.5142, 0.0886, 0.5106], ["O", 0.8571, 0.1955, 0.7911], ["O", 0.42, 0.5812, 0.871], ["O", 0.7611, 0.5633, 0.5206], ["O", 0.8968, 0.6276, 0.717], ["O", 0.4486, 0.005, 0.4656], ["O", 0.309, 0.064, 0.799], ["O", 0.7068, 0.34, 0.7331], ["Ga", 0.5218, 0.2008, 0.6232], ["O", 0.3689, 0.674, 0.6913], ["O", 0.5366, 0.0352, 0.6165], ["O", 0.6307, 0.6171, 0.9898], ["O", 0.9565, 0.6535, 0.6003], ["Ga", 0.3737, 0.6131, 0.9268], ["Ga", 0.9627, 0.8568, 0.8429], ["O", 0.1148, 0.4383, 0.8853], ["Ga", 0.3501, 0.6547, 0.5271], ["Ga", 0.1319, 0.4546, 0.5399], ["Ga", 0.4389, 0.9941, 0.8343], ["O", 0.1022, 0.79, 0.7372], ["O", 0.6201, 0.7249, 0.7392], ["O", 0.2294, 0.694, 0.9085], ["Ga", 0.1168, 0.6081, 0.8768], ["O", 0.8159, 0.32, 0.5451], ["Ga", 0.6703, 0.1566, 0.7096], ["O", 0.3676, 0.7023, 0.7801], ["O", 0.3494, 0.286, 0.8769], ["O", 0.072, 0.392, 0.5922], ["O", 0.5186, 0.8065, 0.6227], ["In", 0.4722, 0.4088, 0.5525], ["Ga", 0.4425, 0.4153, 0.852], ["Ga", 0.2738, 0.1014, 0.6595], ["O", 0.3522, 0.864, 0.8597], ["O", 0.193, 0.7256, 0.6361], ["O", 0.8292, 0.8607, 0.8744], ["O", 0.5663, 0.3671, 0.8925], ["O", 0.5068, 0.5932, 0.535], ["O", 0.2499, 0.8326, 0.4601], ["Ga", 0.475, 0.6425, 0.7362], ["O", 0.2712, 0.9495, 0.9504], ["Ga", 0.871, 0.5818, 0.8297], ["Ga", 0.5598, 0.3486, 0.7602], ["O", 0.2361, 0.2254, 0.4557], ["O", 0.309, 0.0117, 0.7068], ["Ga", 0.7591, 0.621, 0.6779], ["O", 0.4501, 0.4726, 0.7456], ["Ga", 0.881, 0.6576, 0.5464], ["O", 0.1179, 0.6335, 0.4326], ["O", 0.1063, 0.1531, 0.5884], ["O", 0.8195, 0.9015, 0.7532], ["Ga", 0.4863, 0.2127, 0.9022], ["Ga", 0.4129, 0.926, 0.5948], ["Ga", 0.6486, 0.9132, 0.6446], ["O", 0.2729, 0.9635, 0.6264], ["O", 0.6414, 0.2372, 0.6616], ["O", 0.8766, 0.2417, 0.6197], ["O", 0.0968, 0.2184, 0.8335], ["O", 0.1714, 0.5416, 0.7478], ["O", 0.0499, 0.2997, 0.5178], ["O", 0.5948, 0.3324, 0.595], ["O", 0.6807, 0.0627, 0.5255], ["O", 0.8158, 0.8091, 0.5608], ["O", 0.0509, 0.86, 0.5764], ["Ga", 0.8546, 0.3364, 0.757], ["Ga", 0.1067, 0.1714, 0.4831], ["O", 0.9848, 0.3566, 0.7208], ["O", 0.5214, 0.189, 0.7394], ["Ga", 0.2053, 0.3307, 0.856], ["O", 0.3175, 0.4884, 0.9585], ["O", 0.8394, 0.326, 0.8734], ["O", 0.1177, 0.1709, 0.6675], ["O", 0.3868, 0.5385, 0.6208], ["O", 0.2851, 0.359, 0.5515], ["O", 0.9996, 0.5536, 0.5234], ["Ga", 0.2276, 0.8668, 0.905], ["O", 0.7683, 0.2792, 0.4638], ["O", 0.3236, 0.6131, 0.4748], ["O", 0.7945, 0.4739, 0.9557], ["O", 0.4568, 0.7341, 0.9531], ["O", 0.713, 0.5498, 0.8368], ["Ga", 0.292, 0.4233, 0.7617], ["O", 0.069, 0.8909, 0.8873], ["O", 0.2628, 0.2817, 0.7356], ["O", 0.1781, 0.0383, 0.5131], ["O", 0.408, 0.0098, 0.5437], ["O", 0.9248, 0.4331, 0.7995], ["O", 0.9263, 0.0755, 0.5462], ["O", 0.8414, 0.1263, 0.7118], ["O", 0.522, 0.084, 0.8697], ["O", 0.8288, 0.48, 0.647], ["O", 0.1256, 0.6093, 0.9885], ["Ga", 0.6277, 0.6177, 0.4913], ["Ga", 0.9393, 0.2843, 0.8316], ["Ga", 0.9023, 0.8723, 0.9235], ["In", 0.9371, 0.4314, 0.9193], ["Ga", 0.9867, 0.503, 0.6249], ["O", 0.5642, 0.3539, 0.8153], ["O", 0.6271, 0.9834, 0.6982], ["O", 0.4551, 0.2287, 0.9554], ["O", 0.1085, 0.5088, 0.6661], ["Ga", 0.7925, 0.977, 0.557], ["O", 0.5731, 0.5101, 0.4542], ["Ga", 0.3078, 0.9331, 0.5004], ["O", 0.3131, 0.8094, 0.5515], ["O", 0.8202, 0.9723, 0.958], ["Ga", 0.0831, 0.0121, 0.5576]]}, "structure_after_r2scan": {"lattice_angstrom": [[10.88, 0.0, 0.0], [0.0, 10.88, 0.0], [0.0, 0.0, 32.791]], "sites_fractional": [["Si", 0.9646, 0.9884, 0.4179], ["Si", 0.274, 0.2847, 0.4128], ["Si", 0.0231, 0.5316, 0.4097], ["Si", 0.252, 0.694, 0.4361], ["Si", 0.505, 0.032, 0.4196], ["Si", 0.721, 0.2307, 0.4181], ["Si", 0.4897, 0.4791, 0.4132], ["Si", 0.7569, 0.7831, 0.4207], ["Si", 0.1303, 0.3867, 0.3713], ["Si", 0.3705, 0.1313, 0.3742], ["Si", 0.1082, 0.8907, 0.3732], ["Si", 0.3737, 0.6327, 0.3768], ["Si", 0.6277, 0.3722, 0.3719], ["Si", 0.8673, 0.1292, 0.3736], ["Si", 0.616, 0.8844, 0.3783], ["Si", 0.865, 0.6372, 0.3768], ["Si", 0.0015, 0.253, 0.3332], ["Si", 0.2494, 0.0003, 0.3334], ["Si", 0.9972, 0.7513, 0.3333], ["Si", 0.2571, 0.507, 0.3313], ["Si", 0.5006, 0.2478, 0.3313], ["Si", 0.7449, 0.0002, 0.3328], ["Si", 0.4998, 0.7543, 0.3344], ["Si", 0.753, 0.5033, 0.333], ["Si", 0.125, 0.125, 0.2903], ["Si", 0.375, 0.375, 0.2903], ["Si", 0.125, 0.625, 0.2903], ["Si", 0.375, 0.875, 0.2903], ["Si", 0.625, 0.125, 0.2903], ["Si", 0.875, 0.375, 0.2903], ["Si", 0.625, 0.625, 0.2903], ["Si", 0.875, 0.875, 0.2903], ["Si", 0.0, 0.0, 0.2488], ["Si", 0.25, 0.25, 0.2488], ["Si", 0.0, 0.5, 0.2488], ["Si", 0.25, 0.75, 0.2488], ["Si", 0.5, 0.0, 0.2488], ["Si", 0.75, 0.25, 0.2488], ["Si", 0.5, 0.5, 0.2488], ["Si", 0.75, 0.75, 0.2488], ["Si", 0.125, 0.375, 0.2074], ["Si", 0.375, 0.125, 0.2074], ["Si", 0.125, 0.875, 0.2074], ["Si", 0.375, 0.625, 0.2074], ["Si", 0.625, 0.375, 0.2074], ["Si", 0.875, 0.125, 0.2074], ["Si", 0.625, 0.875, 0.2074], ["Si", 0.875, 0.625, 0.2074], ["Si", 0.0, 0.25, 0.1659], ["Si", 0.25, 0.0, 0.1659], ["Si", 0.0, 0.75, 0.1659], ["Si", 0.25, 0.5, 0.1659], ["Si", 0.5, 0.25, 0.1659], ["Si", 0.75, 0.0, 0.1659], ["Si", 0.5, 0.75, 0.1659], ["Si", 0.75, 0.5, 0.1659], ["Si", 0.125, 0.125, 0.1244], ["Si", 0.375, 0.375, 0.1244], ["Si", 0.125, 0.625, 0.1244], ["Si", 0.375, 0.875, 0.1244], ["Si", 0.625, 0.125, 0.1244], ["Si", 0.875, 0.375, 0.1244], ["Si", 0.625, 0.625, 0.1244], ["Si", 0.875, 0.875, 0.1244], ["Si", 0.0015, 0.9968, 0.0821], ["Si", 0.2571, 0.2436, 0.0822], ["Si", 0.005, 0.4925, 0.0824], ["Si", 0.2511, 0.7515, 0.0832], ["Si", 0.5035, 0.9915, 0.0821], ["Si", 0.752, 0.2504, 0.082], ["Si", 0.5027, 0.4937, 0.0825], ["Si", 0.7518, 0.7487, 0.0819], ["Si", 0.1347, 0.3678, 0.0401], ["Si", 0.3749, 0.1088, 0.0401], ["Si", 0.1243, 0.8682, 0.0395], ["Si", 0.3774, 0.6249, 0.0439], ["Si", 0.6227, 0.3668, 0.0383], ["Si", 0.8815, 0.1275, 0.0411], ["Si", 0.6286, 0.8712, 0.0376], ["Si", 0.8751, 0.6158, 0.0423], ["Si", 0.0293, 0.2263, 0.9983], ["Si", 0.2277, 0.0084, 0.9961], ["Si", 0.0203, 0.7149, 0.0013], ["Si", 0.24, 0.5184, 0.0018], ["Si", 0.5225, 0.2072, 0.9999], ["Si", 0.7444, 0.0183, 0.9999], ["Si", 0.5187, 0.7188, 0.9992], ["Si", 0.732, 0.5149, 0.9996], ["In", 0.1749, 0.8524, 0.679], ["O", 0.5101, 0.9632, 0.7834], ["O", 0.0643, 0.1085, 0.7524], ["Ga", 0.9012, 0.052, 0.7641], ["Ga", 0.1794, 0.6936, 0.7763], ["O", 0.3846, 0.379, 0.4253], ["Ga", 0.4009, 0.0736, 0.754], ["Ga", 0.9523, 0.2339, 0.5683], ["O", 0.5329, 0.2562, 0.5203], ["Ga", 0.2137, 0.2694, 0.5984], ["O", 0.7882, 0.9763, 0.6163], ["Ga", 0.7014, 0.2314, 0.5154], ["O", 0.9423, 0.5991, 0.8834], ["O", 0.9975, 0.9061, 0.6571], ["Ga", 0.8995, 0.8174, 0.618], ["Ga", 0.6311, 0.8874, 0.7494], ["O", 0.8666, 0.8826, 0.4328], ["O", 0.0008, 0.9753, 0.8084], ["Ga", 0.3422, 0.7041, 0.8415], ["O", 0.2859, 0.4243, 0.8202], ["O", 0.999, 0.0735, 0.4561], ["O", 0.2194, 0.5843, 0.5556], ["O", 0.931, 0.7188, 0.807], ["Ga", 0.6816, 0.3993, 0.8603], ["O", 0.1713, 0.6778, 0.8325], ["Ga", 0.1088, 0.2384, 0.7205], ["O", 0.3464, 0.2265, 0.6333], ["O", 0.1263, 0.1158, 0.9869], ["Ga", 0.1725, 0.737, 0.5772], ["Ga", 0.9175, 0.7672, 0.7527], ["Ga", 0.0299, 0.52, 0.7174], ["O", 0.6374, 0.1173, 0.9867], ["O", 0.9706, 0.4345, 0.4422], ["O", 0.9867, 0.2823, 0.9555], ["Ga", 0.7396, 0.3394, 0.6323], ["Ga", 0.4964, 0.649, 0.6461], ["O", 0.6098, 0.5592, 0.6723], ["O", 0.7673, 0.7713, 0.6546], ["In", 0.9306, 0.0871, 0.6564], ["O", 0.688, 0.746, 0.4632], ["O", 0.6147, 0.1305, 0.4323], ["O", 0.969, 0.7552, 0.957], ["Ga", 0.134, 0.082, 0.8035], ["In", 0.8812, 0.4216, 0.4944], ["Ga", 0.2653, 0.5757, 0.6525], ["Ga", 0.5085, 0.088, 0.5145], ["O", 0.8516, 0.1958, 0.7929], ["O", 0.4138, 0.5817, 0.873], ["O", 0.7592, 0.5611, 0.5203], ["O", 0.8902, 0.6235, 0.7195], ["O", 0.4472, 0.0069, 0.4678], ["O", 0.3024, 0.0683, 0.8026], ["O", 0.7052, 0.3471, 0.7366], ["Ga", 0.5196, 0.2056, 0.6273], ["O", 0.37, 0.6617, 0.6901], ["O", 0.5387, 0.0403, 0.6204], ["O", 0.6272, 0.619, 0.9904], ["O", 0.9501, 0.6484, 0.6014], ["Ga", 0.3713, 0.6151, 0.9295], ["Ga", 0.9579, 0.8562, 0.8456], ["O", 0.1094, 0.4389, 0.8894], ["Ga", 0.3434, 0.6446, 0.5214], ["Ga", 0.1303, 0.4434, 0.5409], ["Ga", 0.4315, 0.9951, 0.837], ["O", 0.0877, 0.7864, 0.7401], ["O", 0.6026, 0.7269, 0.74], ["O", 0.2264, 0.6958, 0.9107], ["Ga", 0.1097, 0.6089, 0.8816], ["O", 0.8146, 0.3156, 0.5451], ["Ga", 0.6669, 0.1544, 0.7125], ["O", 0.3527, 0.7043, 0.7826], ["O", 0.3415, 0.2838, 0.8792], ["O", 0.0683, 0.3853, 0.5935], ["O", 0.5186, 0.8077, 0.6248], ["In", 0.4641, 0.4175, 0.561], ["Ga", 0.434, 0.4146, 0.8548], ["Ga", 0.2719, 0.0976, 0.6632], ["O", 0.3442, 0.8647, 0.8614], ["O", 0.2008, 0.7183, 0.6318], ["O", 0.8244, 0.857, 0.877], ["O", 0.557, 0.3669, 0.8952], ["O", 0.5007, 0.5895, 0.5322], ["O", 0.2596, 0.8325, 0.4549], ["Ga", 0.4582, 0.6455, 0.7399], ["O", 0.2702, 0.9534, 0.9518], ["Ga", 0.8662, 0.5804, 0.8332], ["Ga", 0.5576, 0.3533, 0.7628], ["O", 0.2317, 0.2292, 0.4559], ["O", 0.3147, 0.0168, 0.71], ["Ga", 0.7625, 0.6164, 0.6779], ["O", 0.443, 0.475, 0.7491], ["Ga", 0.8781, 0.6516, 0.5476], ["O", 0.1116, 0.6431, 0.4282], ["O", 0.1022, 0.1468, 0.5893], ["O", 0.8088, 0.9004, 0.7573], ["Ga", 0.477, 0.2125, 0.9057], ["Ga", 0.4184, 0.9341, 0.5997], ["Ga", 0.65, 0.9123, 0.6474], ["O", 0.2735, 0.9634, 0.6281], ["O", 0.6409, 0.2384, 0.6653], ["O", 0.8713, 0.235, 0.6204], ["O", 0.0885, 0.2183, 0.8369], ["O", 0.1635, 0.5409, 0.7511], ["O", 0.048, 0.2932, 0.5183], ["O", 0.5953, 0.3339, 0.5985], ["O", 0.6777, 0.0615, 0.5261], ["O", 0.8158, 0.8056, 0.5614], ["O", 0.0527, 0.8523, 0.5748], ["Ga", 0.853, 0.3397, 0.7598], ["Ga", 0.1077, 0.1664, 0.4836], ["O", 0.9835, 0.3573, 0.7235], ["O", 0.522, 0.1921, 0.7432], ["Ga", 0.1968, 0.3311, 0.8595], ["O", 0.3135, 0.4882, 0.9593], ["O", 0.8305, 0.3255, 0.8763], ["O", 0.115, 0.1692, 0.6695], ["O", 0.3964, 0.5338, 0.6187], ["O", 0.283, 0.3489, 0.5546], ["O", 0.9976, 0.5467, 0.5257], ["Ga", 0.2221, 0.8683, 0.9079], ["O", 0.763, 0.2798, 0.4644], ["O", 0.3118, 0.6018, 0.47], ["O", 0.7846, 0.4749, 0.956], ["O", 0.4538, 0.7379, 0.9545], ["O", 0.7078, 0.5496, 0.8395], ["Ga", 0.2847, 0.4241, 0.7648], ["O", 0.0651, 0.8907, 0.8891], ["O", 0.2584, 0.2811, 0.7391], ["O", 0.1809, 0.0348, 0.5135], ["O", 0.4111, 0.9949, 0.5464], ["O", 0.9211, 0.4316, 0.8035], ["O", 0.925, 0.0684, 0.5471], ["O", 0.8375, 0.123, 0.7138], ["O", 0.5126, 0.0851, 0.8726], ["O", 0.8342, 0.4747, 0.6489], ["O", 0.1227, 0.6081, 0.9893], ["Ga", 0.6258, 0.6139, 0.4908], ["Ga", 0.9296, 0.2809, 0.8349], ["Ga", 0.8941, 0.869, 0.9265], ["In", 0.9314, 0.4285, 0.9231], ["Ga", 0.9887, 0.4999, 0.6257], ["O", 0.5571, 0.3578, 0.818], ["O", 0.6242, 0.9817, 0.7007], ["O", 0.4468, 0.2304, 0.9585], ["O", 0.1098, 0.5091, 0.6669], ["Ga", 0.7883, 0.9739, 0.5575], ["O", 0.5732, 0.5098, 0.4524], ["Ga", 0.3064, 0.9245, 0.4999], ["O", 0.2997, 0.7984, 0.5418], ["O", 0.815, 0.9726, 0.9596], ["Ga", 0.0834, 0.0062, 0.5579]]}, "definitions": "The barrier for holes is the channel's valence edge less the insulator's, and that for electrons is the insulator's conduction edge less the channel's. By our own rule, the glass's valence edge passes over one filled level for every 20 anions, which in oxides usually puts it 0.2 to 0.7 eV under the highest, and with nitrogen can put it further. Its conduction edge passes over up to as many empty levels that are spread over fewer than ten atoms.", "notes_on_the_results": {"why_null": "Most of this design's stacks have no gap, so charge can cross their interfaces and pin the line-up. The mean barriers are left null, as are those of each stack with no gap."}, "run_times": ["r²SCAN and HSE06 on the channel's crystal in our DFT code (8 atoms): 26 s on 16 vCPUs (Intel Xeon).", "melt, quench and vibrations of the glass with PET-MAD, 6 runs (125 atoms): 2,489 to 2,679 s each on 4 vCPUs (AMD EPYC).", "r²SCAN relaxation of the glass in our DFT code, 6 runs (125 atoms): 216 to 1,384 s each on 16 vCPUs (AMD EPYC, Intel Xeon).", "levels of the glass in our DFT code, once with HSE06 and twice with dielectric-dependent PBE0, 6 runs (125 atoms): 397 to 1,315 s each on 16 vCPUs (AMD EPYC, Intel Xeon).", "melt and quench of the insulator on the channel with PET-MAD, 10 runs (239 atoms): 764 to 2,021 s each on 16 vCPUs (AMD EPYC, Intel Xeon).", "r²SCAN relaxation of the stack in our DFT code, 10 runs (239 atoms): 159 to 320 s each on 16 vCPUs (AMD EPYC, Intel Xeon)."]}